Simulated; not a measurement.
{"formula": "Y2Pt3Zn5", "space_group": "Cmc2_1", "property": "Bader charges", "method": {"name": "r²SCAN, with Bader's analysis of the density", "program": "our DFT code", "known_error": "In our tests on over 100 crystals, our DFT code's and VASP's mean charges of an element differed by 0.01 e in the median, and by about 0.3 e at most, in perchlorates, where our DFT code's match a calculation with all the electrons."}, "notes": ["Sites are numbered by element in the order of the structure's list, and are given only where an element's atoms differ by 0.05 e or more.", "A Bader charge is not an oxidation state: in a salt it's usually smaller, and in an alloy it also counts how the atoms share the space.", "Our own script averages the atoms' charges, and gives any maximum of the density on a bond between two like atoms of a non-metal or metalloid to those atoms.", "Electrons between the atoms, as in an electride, count as an atom's unless the density has a maximum there.", "The values leave out spin–orbit coupling."], "values": {"mean_charges_e": {"Y": 1.78, "Pt": -1.5, "Zn": 0.19}, "charges_of_unlike_sites_e": {"Pt1": -1.52, "Pt2": -1.39, "Pt3": -1.6, "Zn1": 0.06, "Zn2": 0.29, "Zn3": 0.09, "Zn4": 0.35, "Zn5": 0.16}, "mean_basin_volumes_Å3": {"Y": 14.8, "Pt": 25.0, "Zn": 14.7}}, "structure": {"cell": {"a": 4.296, "b": 24.22, "c": 6.845}, "sites": [["Y", "4a", 0, 0.0216, 0], ["Y", "4a", 0, 0.3228, 0.061], ["Pt", "4a", 0, 0.1092, 0.733], ["Pt", "4a", 0, 0.2669, 0.5818], ["Pt", "4a", 0, 0.4499, 0.7845], ["Zn", "4a", 0, 0.1047, 0.3518], ["Zn", "4a", 0, 0.2038, 0.8885], ["Zn", "4a", 0, 0.208, 0.2677], ["Zn", "4a", 0, 0.3724, 0.5117], ["Zn", "4a", 0, 0.447, 0.1764]], "relaxed_in": "r²SCAN", "starting_structure": "a calculated one from the Alexandria database"}, "ground_state": {"method": "r²SCAN", "program": "our DFT code", "energy_above_hull_meV_per_atom": 43, "magnetic_order": "none"}, "run_times": {"this_property": ["Our DFT code, r²SCAN single point with Bader charges (20 atoms, 288 k-points): 34 s on 16 vCPUs (AMD EPYC)."]}}